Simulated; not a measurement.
{"formula": "Na5HF4", "space_group": "R-3m", "property": "refractive index and optical absorption", "method": {"name": "r²SCAN by independent particles, moved to HSE06's gap, without excitons, local fields, phonons or spin–orbit coupling", "program": "dft", "known_error": "In our tests on 54 crystals with direct gaps over 1.2 eV, it missed the refractive index measured below the gap by 3% on average, while Abbe numbers were about a quarter too high, and absorption near the edge was often only half the measured."}, "notes": ["The onsets rest on HSE06's gap, which is too narrow in such halides, and leave out excitons, which lower a real edge and so take back part of that error. In our tests on five, that gap lay from 1.5 eV under the measured edge of absorption to 0.3 above it.", "Coordinates of k are in the reciprocal axes of the conventional cell.", "The remaining notes are on the crystal's structure and ground state.", "The gap in r²SCAN is typically 20 to 30% too narrow, by our tests."], "values": {"refractive_index_at_long_wavelengths": 1.4, "electronic_permittivity": 1.96, "refractive_index_at_589_nm": 1.41, "refractive_index_at_589_nm_by_polarisation": {"across c": 1.42, "along c": 1.4}, "birefringence_at_long_wavelengths": 0.013, "birefringence_at_589_nm": 0.016, "abbe_number": 45, "onset_of_direct_absorption_at_1_per_μm_eV": 6.56, "onset_above_band_gap_eV": 1.72, "onset_of_direct_absorption_at_10_per_μm_eV": 6.56, "direct_absorption_at_589_nm_per_μm": 0, "efficiency_of_an_ideal_solar_cell_0.5_μm_thick_by_direct_absorption_percent": 0.0}, "structure": {"cell": {"a": 3.27, "c": 40.074}, "sites": [["Na", "3a", 0, 0, 0], ["Na", "6c", 0, 0, 0.2014], ["Na", "6c", 0, 0, 0.3992], ["H", "3b", 0, 0, 0.5], ["F", "6c", 0, 0, 0.0988], ["F", "6c", 0, 0, 0.3004]], "relaxed_in": "r²SCAN", "starting_structure": "a calculated one from the Alexandria database"}, "ground_state": {"method": "r²SCAN", "program": "dft", "energy_above_hull_meV_per_atom": 3, "magnetic_order": "none"}, "notes_on_the_results": {"notes": ["Every transition is moved up by 0.59 eV, which makes the least direct gap 6.56 eV, as in HSE06. The band gap in HSE06 is 4.84 eV, and without phonons nothing is absorbed between the two.", "The transition across r²SCAN's least direct gap, at the zone-boundary point k = (0, 0.5, 1), is allowed: its Kane energy 2|p|²/m is 5.13 eV, as a mean over polarisations (7.7 across c and 0.05 along c).", "Some polarisation reaches 1 per μm at 6.56 eV, and at 6.84 eV all of them do, a spread of 0.28 eV. By axis, it is first reached at 6.56 eV across c and 6.84 eV along c.", "Up to 14 eV, the mean ε₂, smoothed by 0.1 eV, has peaks of 1.8 at 7.3 eV, 1.1 at 8.2 eV and 1.4 at 9.2 eV."]}, "run_times": {"this_property": ["HSE06 single point with band energies (10 atoms, 49 k-points, bands at 4 k-points): 16 s on 16 vCPUs (Intel Xeon).", "r²SCAN single point with independent-particle optics (10 atoms, 169 k-points, 68 bands, k·p interpolation between the k-points): 30 s on 4 vCPUs (Intel Xeon).", "r²SCAN single point with independent-particle optics (10 atoms, 169 k-points, 1 k-point for the optics, 20 empty bands): 21 s on 4 vCPUs (Intel Xeon).", "Together these used 7.7 vCPU-minutes."]}}